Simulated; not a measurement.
{"formula": "SrZrCl6", "space_group": "R-3", "property": "band gap", "method": {"name": "HSE06, without phonons or spin–orbit coupling, but for the values that name the coupling", "program": "dft"}, "notes": ["HSE06's band edges were sought on its k-mesh, at points where the ground state's bands lie at or near their edges, and where its own levels pointed to a narrower gap. So a place that symmetry doesn't fix is usually taken from those bands, and is only rough.", "Coordinates of k are in the reciprocal axes of the conventional cell."], "structure": {"cell": {"a": 6.51, "c": 18.296}, "sites": [["Sr", "3a", 0, 0, 0], ["Zr", "3b", 0, 0, 0.5], ["Cl", "18f", 0.0308, 0.3257, 0.4226]], "relaxed_in": "r²SCAN+rVV10", "starting_structure": "a calculated one from the Alexandria database"}, "values": {"band_gap_eV": 4.93, "gap_type": "indirect", "valence_top_at": "near k = (0.29, −0.1, 0.67)", "conduction_bottom_at": "zone-boundary point k = (0, 0.5, 1)", "least_direct_gap_eV": 5.01, "least_direct_gap_at": "near k = (0.43, −0.19, 0.53)", "band_gap_with_spin_orbit_eV": 4.92}, "ground_state": {"method": "r²SCAN+rVV10", "program": "dft", "energy_above_hull_meV_per_atom": 17, "band_gap_eV": 4.01, "magnetic_order": "none"}, "notes_on_the_results": {"notes": ["The gap with spin–orbit coupling is HSE06's, less the 0.01 eV that the coupling takes from the gap in r²SCAN on this structure."], "on_the_method": {"known_error": "In our tests on ten ionic halides to which it gave 4 to 6 eV, HSE06 was 1.1 to 2.6 eV narrower than the measured band gap."}}, "run_times": {"this_property": ["HSE06 single point with band energies (8 atoms, 25 k-points, bands at 5 k-points): 15 s on 16 vCPUs (Intel Xeon).", "r²SCAN single point, 2 runs (8 atoms): 5 s (50 k-points) and 10 s (200 k-points) on 4 vCPUs (Intel Xeon).", "r²SCAN single point with band energies, 3 runs (8 atoms, 50 k-points): from 7 s (bands at 15 k-points) to 21 s (bands at 64 k-points) on 4 vCPUs (Intel Xeon), summing to 39 s.", "r²SCAN+SOC single point with band energies (8 atoms, 50 k-points, with a search for the band edges over many further k-points): 13 s on 16 vCPUs (Intel Xeon).", "Together these used 11 vCPU-minutes.", "Of these, the runs added for a study of the band edges with spin–orbit coupling (methods run: r²SCAN, r²SCAN+SOC) used 7.1 vCPU-minutes.", "A calculation may also rest on runs that weren't added for it."]}}